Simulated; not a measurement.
{"formula": "MgPt3", "space_group": "Pm-3m", "property": "phonon-limited electrical resistivity", "method": {"name": "Harmonic phonons and their coupling to the electrons by linear response in r²SCAN, without spin–orbit coupling, and then the Boltzmann equation, whose result our own script scales to the converged plasma energy", "program": "dft", "known_error": "In our tests it gave 0.35 to 1.6 times the measured resistivities of 37 compounds, and typically 0.85 times."}, "notes": ["The mesh of phonons stands for a supercell 12 Å wide. The electrons' smearing of 0.4 eV, with which the phonons were calculated, can hide a weak charge-density wave. For the sums over the Fermi surface, the phonons and their coupling were interpolated onto a much denser mesh.", "The wire is a square one along an edge of the cubic cell, whose walls scatter every electron diffusely. Wires in other directions may differ: in our two tests on cubic metals, they gave up to 7% more in NiAl, and about twice as much in ReO₃.", "Spin–orbit coupling is left out, which may matter with Pt.", "In our tests on 20 superconductors, λ in r²SCAN was typically 1.5 times the value inferred from experiment."], "caution": "Some of these results are doubtful; see the notes after them.", "values": {"resistivity_300K_microohm_cm": 13, "resistivity_rise_300K_percent_per_K": 0.35, "resistivity_77K_microohm_cm": 2.5, "resistivity_of_8nm_wire_along_best_of_three_axes_300K_microohm_cm": 21, "current_weighted_mean_free_path_300K_nm": 6.4, "drude_lifetime_300K_fs": 8.3, "electronic_thermal_conductivity_by_wiedemann_franz_300K_W_per_m_K": 56, "plasma_energy_eV": 6.7, "root_mean_square_fermi_speed_1e6_m_per_s": 0.52, "states_of_both_spins_at_fermi_level_per_eV_per_atom": 0.96, "electron_phonon_coupling_lambda": 0.51, "transport_electron_phonon_coupling": 0.51, "phonon_energy_below_which_half_of_the_transport_coupling_lies_meV": 13, "phonon_energy_below_which_half_of_the_resistivity_at_77K_lies_meV": 12}, "structure": {"cell": {"a": 3.928}, "sites": [["Mg", "1a", 0, 0, 0], ["Pt", "3c", 0, 0.5, 0.5]], "relaxed_in": "r²SCAN", "starting_structure": "a calculated one from the Materials Project"}, "ground_state": {"method": "r²SCAN", "program": "dft", "energy_above_hull_meV_per_atom": 0, "magnetic_order": "none"}, "notes_on_the_results": {"notes": ["In μΩ cm, the resistivity is 1207 times the transport coupling, λ_tr, over the square of the plasma energy in eV, times 0.98 for how fully 300 K excites the phonons, and times 0.97 for the rest: the current favours the states that scatter least, and the bands change within kT of the Fermi level. The rise with temperature and the value at 77 K are by Ziman's formula, which at 77 K lay 10 to 80% above the full Boltzmann equation in our tests.", "The mean free path isn't scaled to the converged plasma energy, and its convergence with the mesh for the Fermi surface wasn't checked. With an eighth of the points on the mesh for the Fermi surface, the resistivity comes out within 1%, and the wire's differs by under 1%. The full mesh's density of states is within 3% of the converged one. The phonons' own mesh wasn't refined. The phonons were calculated directly at none of the wavevectors that would double the primitive cell, so an instability there could be missed."]}, "run_times": {"this_property": ["r²SCAN single point (4 atoms, 128 k-points): 4 s on 4 vCPUs (Intel Xeon).", "r²SCAN relaxation, 2 runs (4 atoms, 4 steps): 8 s (686 k-points) and 15 s (3,456 k-points) on 4 vCPUs (Intel Xeon).", "r²SCAN DFPT electron–phonon coupling with its ground state, Boltzmann resistivity and Eliashberg equations (4 atoms, 9×9×9 k-mesh, 3×3×3 q-mesh, 26×26×26 fine k- and q-mesh): 4.8 min on 16 vCPUs (Intel Xeon).", "Together these used 78 vCPU-minutes."]}}